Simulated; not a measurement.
{"formula": "Sr2MgBiSb", "space_group": "Cmc2_1", "property": "point defect", "of": {"defect": "Fe on Mg's site"}, "method": {"name": "r²SCAN+rVV10 supercell at one k-point, searched from several starting structures in PBEsol, corrected for its size, and set against HSE06's band edges", "program": "VASP 6.6.1, with our DFT code for the band edges and the permittivity, and pydefect 0.10.1 for the correction", "known_error": "Twenty-nine levels of Ti to Cu, nearly all in tetrahedral semiconductors, were 0.2 eV from measured ones on average, but both in gaps of over 3.5 eV were 0.8 too high; formation energies were 0.5 eV off for Schottky and Frenkel pairs, nearly all in halides, and a like calculation of neutral oxygen vacancies was 0.8 eV off."}, "notes": ["Charges from +2 to −2 were calculated, in a supercell of 50 atoms whose images lie 12.2 Å apart. There, at one mean-value k-point, away from Γ, VASP relaxed 25 defect structures with PBEsol, and then, with r²SCAN+rVV10, the best at each charge that the defect held. A relaxation stops, often at its first step in the second functional, once it is predicted to gain under 4 meV more in the first or 8 meV in the second, and that gain is counted. One that runs out of steps may have up to 50 meV left. The size correction (after Kumagai and Oba) uses a static permittivity of 14.9 to 15.8 by axis.", "Where Fe has a partly filled d or f shell, its levels are less sure, since r²SCAN misplaces such a shell.", "The remaining notes are on the crystal's structure and ground state.", "Without spin–orbit coupling, the gap in r²SCAN+rVV10 of a compound of Pb, Bi or Po can be far wider than the real one, as it is in PbTe and Bi₂Te₃.", "With spin–orbit coupling a gap in r²SCAN+rVV10 is usually too narrow, so it needn't be nearer the real one than the gap without."], "caution": "Some of these results are doubtful; see the notes after them.", "values": {"host_band_gap_eV": 1.18, "stable_charges": [1, 0, -1], "transition_levels": [{"charges": "+1/0", "above_valence_band_eV": 0.25, "below_conduction_band_eV": 0.93}, {"charges": "0/-1", "above_valence_band_eV": 0.93, "below_conduction_band_eV": 0.25}], "formation_energy_with_fermi_level_at_valence_band_top_eV": {"+2": 1.36, "+1": 1.04, "0": 1.28, "-1": 2.21}, "formation_energy_with_fermi_level_in_mid_gap_eV": 1.28, "growth_for_these_energies": {"favours_the_defect": "most", "chemical_potentials_from_elements_at_0_K_eV": {"Fe": 0.0, "Mg": -0.73}, "in_equilibrium_with": ["elemental Fe", "solid Sr₂MgSb₂ from OQMD", "solid Sr₁₁Bi₁₀ from the Materials Project", "solid SrMg₂Sb₂ from the Materials Project"]}, "unpaired_electrons": {"+1": 5, "0": 4, "-1": 3}, "capture_of_a_carrier": {"charge_before": 1, "captures": "electron", "zero_phonon_line_eV": 0.93, "relaxation_energy_eV": 0.23, "mean_phonon_energy_meV": 16, "huang_rhys_factor": 14.7, "classical_barrier_to_nonradiative_capture_eV": 0.52, "emission_peak_if_radiative_eV": 0.7, "emission_width_at_300_K_eV": 0.26}}, "structure": {"cell": {"a": 4.822, "b": 18.128, "c": 7.845}, "sites": [["Sr", "4a", 0, 0.0262, 0], ["Sr", "4a", 0, 0.1993, 0.3149], ["Mg", "4a", 0, 0.4051, 0.1557], ["Bi", "4a", 0, 0.173, 0.7501], ["Sb", "4a", 0, 0.4371, 0.7875]], "relaxed_in": "r²SCAN+rVV10", "starting_structure": "a calculated one from the Open Quantum Materials Database"}, "ground_state": {"method": "r²SCAN+rVV10", "program": "our DFT code", "energy_above_hull_meV_per_atom": 0, "magnetic_order": "none"}, "notes_on_the_results": {"notes": ["Aligned by the mean electrostatic potential, HSE06's valence-band top lies 0.15 eV below r²SCAN+rVV10's, and its conduction-band bottom 0.04 eV above r²SCAN+rVV10's, whose gap is 0.98 eV with the supercell's settings. These values leave out spin–orbit coupling, which narrows the ground state's gap by 0.34 eV. Unless it is said below, a deep level stays put while those edges move, so its depth changes by that edge's shift.", "At a charge of 0, with four unpaired electrons and 94% of the atoms' spin on one Fe, it has 2 Sb at 2.76 to 2.89 Å, 2 Bi at 2.78 to 2.86 Å and 2 Sr at 3.29 to 3.35 Å, where Mg had 2 Bi at 2.89 Å, 2 Sb at 2.95 to 3.04 Å and 2 Sr at 3.48 Å. At a charge of −1, with three unpaired electrons and 98% of the atoms' spin on one Fe, it has 2 Sb at 2.85 to 2.89 Å, 2 Bi at 2.87 to 2.90 Å and 2 Sr at 3.25 Å, where Mg had 2 Bi at 2.89 Å, 2 Sb at 2.95 to 3.04 Å and 2 Sr at 3.48 Å. At a charge of +1, with five unpaired electrons and 85% of the atoms' spin on one Fe, it has 2 Sb at 2.73 to 2.78 Å, 2 Bi at 2.75 Å and 2 Sr at 3.35 Å, where Mg had 2 Bi at 2.89 Å, 2 Sb at 2.95 to 3.04 Å and 2 Sr at 3.48 Å.", "At a charge of +1 the defect can capture an electron from the conduction-band bottom, which frees 0.93 eV. The atoms then move, by 3.1 amu^½ Å in mass-weighted distance, and give 0.23 eV to phonons, so the emission peaks at 0.70 eV. Of that relaxation, 0.07 eV is the correction for the cell's size, mostly for the ions' polarisation beyond it. The motion and its forces are only those within the cell. By the forces that set off that motion, the phonons' mean energy is 16 meV, and so the Huang–Rhys factor is 15. That makes the band 0.14 eV wide at half its height in the cold, and 0.26 eV at 300 K. The two states' parabolas cross 0.52 eV up, which is the classical barrier to capture without light. Any error in HSE06's gap passes into these energies. Stiff modes rule the phonons' mean energy, so the Huang–Rhys factor is a lower bound. This isn't the light of a transition within Fe's own d or f shells, which wasn't calculated. In our tests in GaN, this method's emission peaks were 0.15 to 0.9 eV too low.", "At a charge of +2, where it isn't stable, the last carriers may be the band's own, which only so small a cell holds near the defect. An electron that might trap itself beside it wasn't sought. Only the nearest neighbours are listed, so longer bonds may be left out."]}, "run_times": {"this_property": ["Our DFT code, r²SCAN single point, 2 runs (10 atoms): 14 s (36 k-points) and 28 s (144 k-points) on 4 vCPUs (AMD EPYC).", "Our DFT code, r²SCAN single point with band energies, 2 runs (10 atoms, 36 k-points): 17 s (bands at 17 k-points) and 34 s (bands at 62 k-points) on 4 vCPUs (AMD EPYC).", "Our DFT code, HSE06 single point with band energies (10 atoms, 48 k-points, bands at 1 k-point): 2.0 min on 16 vCPUs (AMD EPYC).", "Our DFT code, r²SCAN single point with band energies (10 atoms, 48 k-points, bands at 4 k-points): 8 s on 4 vCPUs (AMD EPYC).", "Our DFT code, r²SCAN DFPT Γ-point phonons, permittivity and Born charges with their ground state (10 atoms, 80 k-points, 270-point k-mesh for the density and further k-points of its own for the field's response): 1.7 min on 16 vCPUs (AMD EPYC).", "pydefect, finite-size charge corrections, 25 runs: 2 to 3 s each on 4 vCPUs, summing to 51 s.", "Its runs, timed or not, include those on the perfect crystal, and any on an element, but not those behind its hull of competing phases."]}}